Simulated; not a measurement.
{"series": "Core levels of the products of the adsorption of WCl5 on bare silicides and aluminides", "what_changes": "the compound", "about": "These values are gathered from the members' own records, and the series may have further members that aren't given here. A pair of members is compared in the methods that have both. The methods disagree on it if two put it in opposite orders, each by more than any stated margin, and it's otherwise too close to tell if one is within that margin. Signs are counted likewise. A percentage is null where the mean size is within the margin. Agreement between methods doesn't show that they're right.", "quantities": [{"quantity": "W 4f7/2 binding energy from the Fermi level, in eV", "methods_and_checks": ["Plane-wave PAW DFT in VASP 6.6.1, as the difference of total energies with and without a core hole, corrected on a surface for the hole's periodic images. Each functional takes the same structure, which r²SCAN+rVV10 in our DFT code relaxed, mostly from a learned potential's proposal. Each element's binding energies are tied to one measured line, so the functionals' agreement on their size shows little, and it's their changes between members that test them. The runs have a frozen core, and on our test molecules r²SCAN's 2p shifts of Al, Si, P and S were on average 6 to 7% larger than all-electron PySCF's, by up to 0.6 eV, and some metals' were off by as large a share or more. A small shift whose initial- and final-state parts nearly cancel can be off by a larger one. A member with unlike atoms of an element gives the sort that its note names. Unless the quantity names an element, that atom can be of another element from one member to the next, as the one that binds comes first. Outside metals each face has its own zero, its vacuum level, so a change of binding energy between faces includes that of their potentials, and spectra wouldn't show it as it stands. Members can differ in their site and coverage, and their own records have the known errors."], "members": [{"member": "bare C54-TiSi₂(001)", "note": "4f7/2 of W in Cl4W, bonded to 4 Cl, and to 2 Si and 2 Ti of the surface; its own record has a doubt; its sort is unchecked against measurements", "r²SCAN": 31.69, "RPBE": 31.64, "PBEsol": 31.62}, {"member": "bare CoSi₂(111), ending in a Si–Co–Si trilayer", "note": "4f7/2 of W in Cl2W, bonded to 2 Cl, and to 4 Si and 3 Co of the surface; its sort is unchecked against measurements", "r²SCAN": 31.44, "RPBE": 31.39, "PBEsol": 31.38}, {"member": "bare NiSi(010), in the setting Pnma, whose b is the shortest axis", "note": "4f7/2 of W in Cl4W, bonded to 4 Cl, and to Si and Ni of the surface; its own record has a doubt; its sort is unchecked against measurements", "r²SCAN": 31.98, "RPBE": 31.88, "PBEsol": 31.86}, {"member": "bare RuAl(110)", "note": "4f7/2 of W in Cl3W, bonded to 3 Cl, and to 2 Ru and 2 Al of the surface; its sort is unchecked against measurements", "r²SCAN": 32.6, "RPBE": 32.53, "PBEsol": 32.52}], "agreement": {"margin": 0.1, "all methods": {"on_each_member's_sign": {"agree": 4, "disagree": 0}, "on_each_pair's_order": {"agree": 6, "disagree": 0}}, "RPBE against r²SCAN": {"on_each_member's_sign": {"agree": 4, "disagree": 0}, "on_each_pair's_order": {"agree": 6, "disagree": 0}, "mean_difference": -0.0675, "mean_absolute_difference_as_percent_of_the_mean_size": 0.2, "mean_absolute_difference_in_changes_between_members_as_percent_of_their_mean_size": 4.5}, "PBEsol against r²SCAN": {"on_each_member's_sign": {"agree": 4, "disagree": 0}, "on_each_pair's_order": {"agree": 6, "disagree": 0}, "mean_difference": -0.0825, "mean_absolute_difference_as_percent_of_the_mean_size": 0.3, "mean_absolute_difference_in_changes_between_members_as_percent_of_their_mean_size": 5.0}}}, {"quantity": "Cl 2p3/2 binding energy from the Fermi level, in eV", "methods_and_checks": ["Plane-wave PAW DFT in VASP 6.6.1, as the difference of total energies with and without a core hole, corrected on a surface for the hole's periodic images. Each functional takes the same structure, which r²SCAN+rVV10 in our DFT code relaxed, mostly from a learned potential's proposal. Each element's binding energies are tied to one measured line, so the functionals' agreement on their size shows little, and it's their changes between members that test them. The runs have a frozen core, and on our test molecules r²SCAN's 2p shifts of Al, Si, P and S were on average 6 to 7% larger than all-electron PySCF's, by up to 0.6 eV, and some metals' were off by as large a share or more. A small shift whose initial- and final-state parts nearly cancel can be off by a larger one. A member with unlike atoms of an element gives the sort that its note names. Unless the quantity names an element, that atom can be of another element from one member to the next, as the one that binds comes first. Outside metals each face has its own zero, its vacuum level, so a change of binding energy between faces includes that of their potentials, and spectra wouldn't show it as it stands. Members can differ in their site and coverage, and their own records have the known errors."], "members": [{"member": "bare C54-TiSi₂(001)", "note": "2p3/2 of Cl, bonded to Ti of the surface; its sort is unchecked against measurements", "r²SCAN": 198.05, "RPBE": 198.09, "PBEsol": 198.13}, {"member": "bare CoSi₂(111), ending in a Si–Co–Si trilayer", "note": "2p3/2 of Cl, bonded to Si and Co of the surface; its sort is unchecked against measurements", "r²SCAN": 198.62, "RPBE": 198.65, "PBEsol": 198.71}, {"member": "bare NiSi(010), in the setting Pnma, whose b is the shortest axis", "note": "2p3/2 of Cl, bonded to Si of the surface; its sort is unchecked against measurements", "r²SCAN": 198.53, "RPBE": 198.55, "PBEsol": 198.59}, {"member": "bare RuAl(110)", "note": "2p3/2 of Cl, bonded to Al and 2 Ru of the surface; its sort is unchecked against measurements", "r²SCAN": 198.88, "RPBE": 198.93, "PBEsol": 198.99}], "agreement": {"margin": 0.1, "all methods": {"on_each_member's_sign": {"agree": 4, "disagree": 0}, "on_each_pair's_order": {"agree": 5, "disagree": 0, "too_close_to_tell": 1}}, "RPBE against r²SCAN": {"on_each_member's_sign": {"agree": 4, "disagree": 0}, "on_each_pair's_order": {"agree": 5, "disagree": 0, "too_close_to_tell": 1}, "mean_difference": 0.035, "mean_absolute_difference_as_percent_of_the_mean_size": 0.0, "mean_absolute_difference_in_changes_between_members_as_percent_of_their_mean_size": 3.9}, "PBEsol against r²SCAN": {"on_each_member's_sign": {"agree": 4, "disagree": 0}, "on_each_pair's_order": {"agree": 5, "disagree": 0, "too_close_to_tell": 1}, "mean_difference": 0.085, "mean_absolute_difference_as_percent_of_the_mean_size": 0.0, "mean_absolute_difference_in_changes_between_members_as_percent_of_their_mean_size": 6.2}}}, {"quantity": "shift from the substrate's own line, of a surface atom that the species has changed, in eV", "methods_and_checks": ["Plane-wave PAW DFT in VASP 6.6.1, as the difference of total energies with and without a core hole, corrected on a surface for the hole's periodic images. Each functional takes the same structure, which r²SCAN+rVV10 in our DFT code relaxed, mostly from a learned potential's proposal. Each element's binding energies are tied to one measured line, so the functionals' agreement on their size shows little, and it's their changes between members that test them. The runs have a frozen core, and on our test molecules r²SCAN's 2p shifts of Al, Si, P and S were on average 6 to 7% larger than all-electron PySCF's, by up to 0.6 eV, and some metals' were off by as large a share or more. A small shift whose initial- and final-state parts nearly cancel can be off by a larger one. A member with unlike atoms of an element gives the sort that its note names. Unless the quantity names an element, that atom can be of another element from one member to the next, as the one that binds comes first. Outside metals each face has its own zero, its vacuum level, so a change of binding energy between faces includes that of their potentials, and spectra wouldn't show it as it stands. Members can differ in their site and coverage, and their own records have the known errors."], "members": [{"member": "bare CoSi₂(111), ending in a Si–Co–Si trilayer", "note": "2p3/2 of surface Si bonded to 3 Co and 2 Si, and to Cl and W of the species; its sort is unchecked against measurements", "r²SCAN": 0.25, "RPBE": 0.19, "PBEsol": 0.19}, {"member": "bare NiSi(010), in the setting Pnma, whose b is the shortest axis", "note": "2p3/2 of surface Ni bonded to 4 Si, and to Cl and W of the species; its sort is unchecked against measurements", "r²SCAN": -0.74, "RPBE": -0.7, "PBEsol": -0.67}, {"member": "bare RuAl(110)", "note": "3d5/2 of surface Ru bonded to 6 Al and 4 Ru, and to W and Cl of the species; its sort is unchecked against measurements", "r²SCAN": 0.82, "RPBE": 0.77, "PBEsol": 0.76}], "agreement": {"margin": 0.1, "all methods": {"on_each_member's_sign": {"agree": 3, "disagree": 0}, "on_each_pair's_order": {"agree": 3, "disagree": 0}}, "RPBE against r²SCAN": {"on_each_member's_sign": {"agree": 3, "disagree": 0}, "on_each_pair's_order": {"agree": 3, "disagree": 0}, "mean_difference": -0.0233, "mean_absolute_difference_as_percent_of_the_mean_size": 8.3, "mean_absolute_difference_in_changes_between_members_as_percent_of_their_mean_size": 6.4}, "PBEsol against r²SCAN": {"on_each_member's_sign": {"agree": 3, "disagree": 0}, "on_each_pair's_order": {"agree": 3, "disagree": 0}, "mean_difference": -0.0167, "mean_absolute_difference_as_percent_of_the_mean_size": 10.5, "mean_absolute_difference_in_changes_between_members_as_percent_of_their_mean_size": 8.3}}}]}